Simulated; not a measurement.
{"formula": "Li3NdBi2", "space_group": "P-3m1", "property": "relaxed structure and formation energy", "method": {"name": "r²SCAN", "program": "our DFT code", "known_error": "On compounds of trivalent lanthanides with 4f in the core in our tests, it missed measured volumes by 1.5% and five formation enthalpies by 0.1 eV per atom on average. Its competing phases and elements may have used one too. Put on one zero, their energies agreed within 0.13 meV per atom in nine of ten, but about one magnetic run in fifty ended in another state."}, "notes": ["A learned potential took the relaxation's first steps, and DFT finished it. No distortion of lower symmetry was looked for, except any that an order of spins or orbitals brings, so the crystal may be unstable against one.", "The values with spin–orbit coupling rest on a further run, with no atom moved. All the others leave it out. In our tests on four compounds of Pb, formation energies lay 0.12 eV per atom below measured enthalpies on average without the coupling, and 0.03 below with it. The coupling's change in the states at the Fermi level is from a coarse mesh of k-points, which in our tests left it up to 0.06 per eV per atom off.", "The hull is built from a list of measured and predicted phases of these elements, in the same method. Most of those were relaxed by a learned potential and then loosely by DFT, which in a few left the potential's cell as it was.", "A label such as Li1 counts that element's sites, in the structure's order.", "Our list of phases has no other structure of this formula, so none was compared.", "Nd is calculated as trivalent, with its 4f electrons held in the core, so their moment and levels are left out. Its PAW file is pslibrary's, regenerated with an added f projector that was set by agreement with VASP.", "Holding 4f in the core leaves false steps in formation energy from one lanthanide to the next. The energy above the hull mostly cancels these steps. A frozen 4f shell overstates the lanthanides' contraction. In our r²SCAN tests against measured cells, insulators' volumes were typically 2% too large with Pr or Nd and 1 to 2% too small with Dy to Tm, against 0.5% too large with Y, La or Lu.", "Its values with spin–orbit coupling are our DFT code's without it, plus the changes that VASP finds in r²SCAN, since our DFT code can't add it with our PAW files that hold 4f electrons in the core."], "caution": "Some of these results are doubtful; see the notes after them.", "structure": {"cell": {"a": 4.688, "c": 7.48}, "sites": [["Li", "1a", 0, 0, 0], ["Li", "2d", "1/3", "2/3", 0.146], ["Nd", "1b", 0, 0, 0.5], ["Bi", "2d", "1/3", "2/3", 0.7537]], "relaxed_in": "r²SCAN", "before_relaxation": {"source": "a measured one from the Crystallography Open Database", "space_group": "P-3m1", "cell": {"a": 4.66, "c": 7.422}, "sites": [["Li", "1a", 0, 0, 0], ["Li", "2d", "1/3", "2/3", 0.141], ["Nd", "1b", 0, 0, 0.5], ["Bi", "2d", "1/3", "2/3", 0.7506]]}}, "values": {"formation_energy_eV_per_atom": -0.843, "energy_above_hull_meV_per_atom": 0, "band_gap_eV": 0.0, "states_at_fermi_level_per_eV_per_atom": 0.03, "unenhanced_sommerfeld_coefficient_mJ_per_K2_per_mol_of_atoms": 0.06, "density_g_per_cm3": 6.8, "volume_Å3_per_atom": 23.73, "magnetic_order_without_4f_moments": "none", "formation_energy_with_spin_orbit_eV_per_atom": -0.821, "band_gap_with_spin_orbit_eV": 0.0, "states_at_fermi_level_with_spin_orbit_per_eV_per_atom": 0.09, "dimensions_of_bonding": 3, "is_polar": false, "nearest_neighbours_Å": {"Li–Bi": 2.81, "Li–Li": 2.92, "Nd–Bi": 3.31}, "neighbours": {"Li1": "6 Li at 2.92 Å, 6 Bi at 3.27 Å and 2 Nd at 3.74 Å", "Li2": "4 Bi (3 at 2.81 and 1 at 2.93 Å), 3 Li at 2.92 Å and 3 Nd at 3.79 Å [3 more Li at 3.48 Å]", "Nd": "6 Bi at 3.31 Å and 8 Li (2 at 3.74 and 6 at 3.79 Å)", "Bi": "7 Li (3 at 2.81, 1 at 2.93 and 3 at 3.27 Å) and 3 Nd at 3.31 Å"}, "lowest_mixture_of_other_formulas": [{"formula": "Li3Bi", "space_group": "P6_3/mmc", "share_of_atoms": 0.667, "formation_energy_eV_per_atom": -0.631, "structure_is_from": "the Materials Project"}, {"formula": "NdBi", "space_group": "Fm-3m", "share_of_atoms": 0.333, "formation_energy_eV_per_atom": -1.208, "structure_is_from": "the Materials Project"}], "energy_above_that_mixture_meV_per_atom": -19}, "measured": ["Measured at 200 K: a = 4.660 Å and c = 7.422 Å (Prakash et al., Acta Crystallographica C, 2015; COD 2020123). The relaxed volume is 2.0% larger. In the measured cell, the relaxed fractional coordinates put every atom within 0.04 Å of its measured place.", "Measured: volume 23.26 Å³/atom (200 K, diffraction)."], "notes_on_the_results": {"notes": ["The states at the Fermi level are averaged over about 0.1 eV. Its bands overlap so little that this average may be what gives it most of them, so they and the Sommerfeld coefficient are only rough.", "The formation energy is relative to bcc Li, double hcp Nd and rhombohedral Bi.", "The relaxed crystal is itself among the listed phases, and the Materials Project or the COD lists a sample in its space group.", "No moments survive from a start with parallel spins.", "It has no gap, as the valence and conduction bands overlap, by at least 0.10 eV.", "In VASP's r²SCAN it has no gap with spin–orbit coupling, as the valence and conduction bands overlap by at least 0.58 eV. Without it there is none, as they overlap by at least 0.10 eV. The two overlaps come from different k-points, so a change in them needn't all be the coupling's.", "Its bands, in r²SCAN, touch or overlap only slightly, and that functional can close a real gap."]}, "run_times": {"relaxation_and_ground_state": ["Our DFT code, r²SCAN single point, 4 runs (6 atoms): from 5 s (75 k-points, spin-polarised) to 11 s (756 k-points) on 4 vCPUs (AMD EPYC), summing to 31 s.", "Our DFT code, r²SCAN relaxation (6 atoms, 320 k-points, 5 steps): 9 s on 4 vCPUs (AMD EPYC).", "Our DFT code, r²SCAN single point with band energies, 2 runs (6 atoms, 450 k-points): 10 s (bands at 11 k-points) and 16 s (bands at 190 k-points) on 4 vCPUs (AMD EPYC).", "Our DFT code, r²SCAN single point with band energies (6 atoms, 450 k-points, bands at 666 k-points): 11 s on 16 vCPUs (AMD EPYC)."]}}